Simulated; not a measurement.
{"material": "amorphous Ga₀.₉Be₀.₁O₁.₀₅N₀.₂₆ on GaN", "family": "amorphous insulators on GaN and silicon carbide", "design": {"channel": "GaN", "host": "Ga", "guest": "Be", "share": 0.1, "nitrogen": 0.2}, "what": "one cell of amorphous Ga₀.₉Be₀.₁O₁.₀₅N₀.₂₆", "formula": "Be6Ga51N15O60", "method": "Quenched from the melt with the learned potential PET-MAD, which also gave the vibrations, and relaxed with its cell in r²SCAN (our DFT code). The gap with vibrations is from one snapshot, so its difference from the gap at rest is noisy. A gap is at Γ. It passes over one filled level for every 20 anions, and up to as many empty ones that are spread over fewer than ten atoms. The optical permittivity is from r²SCAN in VASP.", "check_against_measurements": {"summary": "Barriers for holes were compared with 18 photoemission values from three groups, mostly of simple oxides on GaN. A change of insulator within one group's values was 0.63 eV off, against 1.03 eV for predicting no change, but among the metal oxides alone it was hardly better than predicting no change. Barriers for electrons failed the same check (1.6 eV off, no better than no change), and oxynitrides, the interface's own dipole and the other properties are unchecked.", "properties": {"barrier for holes": {"bar": "missed, with an error in a change of 0.63 eV, where 0.5 was allowed and predicting no change gives 1.03", "least_change_taken_as_resolved": "0.65 eV"}}, "failed": {"barrier for electrons": "an error in a change of 1.63 eV, against a bar of 0.50 and 1.60 for predicting no change"}}, "known_limit": "Against 12 measured cases on GaN and SiC, ten of this method's conduction edges were within about 0.8 eV, as often high as low. MgO's was about 3 eV too low, and that of an oxide of Al and Ti 1.5 eV too high. So a change in the barrier for electrons between insulators was no better than predicting none.", "caveats": ["By our own rule, a cell is partly crystallised if its cations' strongest Bragg peak is over half a perfect crystal's. Glassy ones have 0.15 to 0.4 of it, and some lie between.", "The hybrid's gaps of these glasses can miss those of real films by about 2 eV either way. Silica's is 9.9 eV against a measured 8.9 (Afanas'ev and Stesmans, 2000), and MgO's barriers on GaN are 2.3 eV for holes and 0.1 for electrons, against a measured 1.2 and 2.8 (Supardan and colleagues, 2019)."], "quench_ps": 15.0, "partly_crystallised": false, "density_g_cm3": 4.907, "optical_permittivity_zz": 3.821, "gap_ev": {"r2scan": 2.336, "hse06": 3.374, "dielectric_dependent_pbe0": 4.213, "dielectric_dependent_pbe0_with_vibrations": 4.075}, "cations": {"Be": {"anions_around": 3.833, "median_bond_angstrom": 1.639}, "Ga": {"anions_around": 4.255, "median_bond_angstrom": 1.896}}, "largest_force_left_ev_angstrom": 0.024, "structure_from_learned_potential": {"lattice_angstrom": [[11.755, 0.0, 0.0], [0.0, 11.755, 0.0], [0.0, 0.0, 11.755]], "sites_fractional": [["Ga", 0.4528, 0.9405, 0.7832], ["Ga", 0.514, 0.1117, 0.5539], ["N", 0.3607, 0.4241, 0.916], ["O", 0.2565, 0.3816, 0.6027], ["O", 0.1079, 0.9785, 0.672], ["O", 0.2285, 0.5852, 0.9106], ["Ga", 0.3557, 0.7574, 0.6233], ["Ga", 0.7264, 0.5877, 0.5747], ["Ga", 0.5585, 0.0802, 0.9636], ["O", 0.3472, 0.6088, 0.6896], ["O", 0.4979, 0.9838, 0.641], ["Ga", 0.277, 0.2274, 0.6393], ["N", 0.6323, 0.1994, 0.619], ["Ga", 0.5898, 0.6995, 0.8798], ["O", 0.0286, 0.921, 0.0293], ["O", 0.0669, 0.3307, 0.4076], ["Ga", 0.6404, 0.3522, 0.567], ["O", 0.4917, 0.376, 0.6062], ["Ga", 0.7222, 0.4079, 0.1249], ["N", 0.5336, 0.8865, 0.2531], ["O", 0.492, 0.2243, 0.0046], ["O", 0.5472, 0.5632, 0.8033], ["O", 0.3284, 0.9312, 0.3691], ["Ga", 0.8355, 0.709, 0.3385], ["O", 0.6376, 0.1087, 0.8269], ["O", 0.9718, 0.7189, 0.261], ["N", 0.8398, 0.5132, 0.079], ["Ga", 0.8715, 0.9109, 0.9524], ["Ga", 0.5871, 0.0422, 0.2474], ["O", 0.4298, 0.698, 0.9228], ["O", 0.1002, 0.7289, 0.0825], ["Ga", 0.4877, 0.8916, 0.4094], ["Be", 0.2767, 0.5055, 0.9997], ["O", 0.6437, 0.4347, 0.2596], ["N", 0.495, 0.7779, 0.5201], ["Ga", 0.3697, 0.9375, 0.2015], ["Ga", 0.2001, 0.8335, 0.383], ["Ga", 0.8696, 0.3554, 0.6989], ["Ga", 0.0549, 0.1319, 0.7289], ["Ga", 0.7469, 0.0979, 0.688], ["O", 0.056, 0.1366, 0.0981], ["O", 0.1855, 0.2301, 0.7755], ["Ga", 0.7299, 0.4813, 0.3757], ["Ga", 0.5021, 0.6409, 0.4158], ["O", 0.3182, 0.8645, 0.7394], ["Ga", 0.3822, 0.4801, 0.6007], ["Ga", 0.3043, 0.2757, 0.8707], ["Ga", 0.3806, 0.8355, 0.9714], ["N", 0.4105, 0.1006, 0.2245], ["Ga", 0.5571, 0.2331, 0.7603], ["O", 0.073, 0.9036, 0.4354], ["Ga", 0.3427, 0.6586, 0.1972], ["O", 0.3667, 0.7974, 0.1237], ["O", 0.6439, 0.0741, 0.0929], ["Be", 0.2922, 0.4187, 0.2158], ["O", 0.268, 0.5338, 0.1283], ["O", 0.0304, 0.3824, 0.0205], ["O", 0.2686, 0.2202, 0.0136], ["O", 0.7391, 0.621, 0.8883], ["O", 0.5646, 0.8204, 0.7771], ["O", 0.249, 0.4491, 0.3399], ["Ga", 0.3313, 0.1008, 0.3701], ["N", 0.7373, 0.4489, 0.6556], ["Be", 0.0128, 0.0573, 0.9943], ["Ga", 0.9247, 0.4857, 0.9402], ["Ga", 0.11, 0.3935, 0.5468], ["Ga", 0.858, 0.9913, 0.356], ["Be", 0.1542, 0.8724, 0.0607], ["N", 0.2183, 0.6955, 0.3001], ["O", 0.8912, 0.1922, 0.7029], ["Ga", 0.6139, 0.8575, 0.6315], ["Ga", 0.9695, 0.5889, 0.5422], ["O", 0.1921, 0.3196, 0.201], ["O", 0.8439, 0.7994, 0.0607], ["O", 0.9617, 0.9658, 0.2379], ["O", 0.3747, 0.5766, 0.4787], ["N", 0.4422, 0.9775, 0.9358], ["Ga", 0.0889, 0.8486, 0.5824], ["Ga", 0.2348, 0.5833, 0.4133], ["O", 0.0937, 0.7822, 0.8016], ["O", 0.8408, 0.3994, 0.847], ["O", 0.1124, 0.2001, 0.586], ["Ga", 0.3839, 0.5724, 0.8377], ["Ga", 0.3892, 0.2277, 0.1271], ["Be", 0.5231, 0.4701, 0.1981], ["Ga", 0.7643, 0.6587, 0.0537], ["O", 0.5854, 0.4617, 0.0663], ["O", 0.3997, 0.2106, 0.7572], ["O", 0.9822, 0.4415, 0.6284], ["O", 0.6135, 0.5427, 0.4705], ["Ga", 0.9438, 0.7335, 0.7778], ["O", 0.4177, 0.3733, 0.1892], ["O", 0.7267, 0.684, 0.2307], ["Ga", 0.0974, 0.6296, 0.2108], ["O", 0.7465, 0.3344, 0.4395], ["Ga", 0.1315, 0.2696, 0.0694], ["N", 0.829, 0.2867, 0.1808], ["O", 0.9184, 0.1332, 0.4103], ["Ga", 0.506, 0.3789, 0.9639], ["O", 0.2253, 0.8616, 0.9503], ["O", 0.9847, 0.6168, 0.881], ["O", 0.8534, 0.8523, 0.8158], ["O", 0.0438, 0.4856, 0.2464], ["Ga", 0.6884, 0.4844, 0.8112], ["N", 0.7438, 0.083, 0.2834], ["Ga", 0.9677, 0.8301, 0.151], ["O", 0.825, 0.8487, 0.4138], ["Ga", 0.0995, 0.0443, 0.2177], ["Ga", 0.5804, 0.7438, 0.1906], ["N", 0.7435, 0.9611, 0.6101], ["O", 0.8686, 0.061, 0.0003], ["Ga", 0.7992, 0.226, 0.3382], ["Ga", 0.9437, 0.4087, 0.1554], ["O", 0.1148, 0.5514, 0.5052], ["N", 0.8388, 0.5843, 0.444], ["O", 0.7211, 0.7311, 0.6219], ["O", 0.2016, 0.935, 0.1728], ["O", 0.3583, 0.1565, 0.5177], ["O", 0.5302, 0.0449, 0.4149], ["O", 0.1701, 0.1128, 0.3421], ["O", 0.0661, 0.0527, 0.8682], ["Ga", 0.7928, 0.1237, 0.1248], ["Ga", 0.1655, 0.9232, 0.8126], ["O", 0.2247, 0.7728, 0.5357], ["Ga", 0.1248, 0.6924, 0.9266], ["Ga", 0.8345, 0.8374, 0.578], ["N", 0.9625, 0.7399, 0.6131], ["O", 0.6109, 0.3484, 0.8508], ["Be", 0.1345, 0.3897, 0.3041], ["N", 0.4882, 0.6183, 0.2528], ["Ga", 0.0644, 0.1769, 0.4398], ["O", 0.6226, 0.7315, 0.0385]]}, "structure_after_r2scan": {"lattice_angstrom": [[11.785, 0.061, 0.007], [0.061, 11.396, -0.128], [0.007, -0.128, 12.046]], "sites_fractional": [["Ga", 0.4512, 0.9416, 0.7867], ["Ga", 0.5122, 0.114, 0.5601], ["N", 0.3649, 0.4256, 0.9176], ["O", 0.254, 0.3843, 0.6034], ["O", 0.1066, 0.9816, 0.6765], ["O", 0.2288, 0.5866, 0.9107], ["Ga", 0.3541, 0.7613, 0.6214], ["Ga", 0.7258, 0.5839, 0.5705], ["Ga", 0.5637, 0.0764, 0.9666], ["O", 0.3473, 0.6116, 0.6898], ["O", 0.4961, 0.9863, 0.648], ["Ga", 0.2756, 0.2275, 0.641], ["N", 0.6325, 0.1979, 0.6292], ["Ga", 0.5878, 0.701, 0.8816], ["O", 0.028, 0.921, 0.0266], ["O", 0.0729, 0.326, 0.4044], ["Ga", 0.6385, 0.3485, 0.5695], ["O", 0.4878, 0.3731, 0.5906], ["Ga", 0.7214, 0.4089, 0.1271], ["N", 0.5329, 0.8845, 0.2592], ["O", 0.499, 0.2247, 0.0102], ["O", 0.5468, 0.5631, 0.798], ["O", 0.3278, 0.9314, 0.3677], ["Ga", 0.8365, 0.7026, 0.3343], ["O", 0.6417, 0.1024, 0.832], ["O", 0.9695, 0.7138, 0.2554], ["N", 0.839, 0.5107, 0.0754], ["Ga", 0.8713, 0.9104, 0.9538], ["Ga", 0.5895, 0.0405, 0.2473], ["O", 0.4301, 0.6989, 0.921], ["O", 0.0992, 0.7271, 0.083], ["Ga", 0.4876, 0.8937, 0.4111], ["Be", 0.2795, 0.5103, 0.9991], ["O", 0.6416, 0.4301, 0.2589], ["N", 0.4933, 0.7804, 0.5212], ["Ga", 0.3696, 0.9374, 0.2055], ["Ga", 0.1964, 0.841, 0.3885], ["Ga", 0.8703, 0.3564, 0.6952], ["Ga", 0.0542, 0.134, 0.7315], ["Ga", 0.7489, 0.0954, 0.6929], ["O", 0.0561, 0.1398, 0.098], ["O", 0.1879, 0.2304, 0.7741], ["Ga", 0.7248, 0.4756, 0.3754], ["Ga", 0.4985, 0.6394, 0.4167], ["O", 0.3154, 0.8699, 0.7398], ["Ga", 0.3795, 0.4816, 0.5963], ["Ga", 0.3064, 0.2752, 0.87], ["Ga", 0.3787, 0.838, 0.9755], ["N", 0.4135, 0.1028, 0.2269], ["Ga", 0.5599, 0.2282, 0.7682], ["O", 0.0688, 0.9132, 0.4441], ["Ga", 0.3412, 0.6607, 0.2018], ["O", 0.3698, 0.7963, 0.1233], ["O", 0.6458, 0.0659, 0.0945], ["Be", 0.2919, 0.4193, 0.2126], ["O", 0.2647, 0.5365, 0.1269], ["O", 0.0317, 0.3822, 0.0184], ["O", 0.2731, 0.2176, 0.0089], ["O", 0.7354, 0.6229, 0.8904], ["O", 0.5656, 0.8212, 0.778], ["O", 0.2491, 0.4507, 0.3337], ["Ga", 0.3373, 0.1058, 0.372], ["N", 0.7359, 0.4476, 0.6555], ["Be", 0.0125, 0.0601, 0.9945], ["Ga", 0.9242, 0.4846, 0.9396], ["Ga", 0.1093, 0.3892, 0.5438], ["Ga", 0.8645, 0.9868, 0.3527], ["Be", 0.1546, 0.877, 0.0581], ["N", 0.2153, 0.7005, 0.3013], ["O", 0.8932, 0.1894, 0.7043], ["Ga", 0.6119, 0.8574, 0.6341], ["Ga", 0.9667, 0.5873, 0.5378], ["O", 0.1974, 0.314, 0.1971], ["O", 0.8423, 0.8009, 0.0609], ["O", 0.9696, 0.9638, 0.2375], ["O", 0.3691, 0.5811, 0.4792], ["N", 0.4418, 0.9798, 0.9366], ["Ga", 0.0859, 0.8508, 0.5852], ["Ga", 0.2311, 0.5862, 0.412], ["O", 0.0941, 0.7824, 0.8003], ["O", 0.8443, 0.4012, 0.8405], ["O", 0.1088, 0.2042, 0.586], ["Ga", 0.3838, 0.5717, 0.8343], ["Ga", 0.3908, 0.2259, 0.1253], ["Be", 0.5213, 0.4707, 0.2001], ["Ga", 0.7611, 0.659, 0.0521], ["O", 0.5854, 0.4663, 0.0708], ["O", 0.4026, 0.2118, 0.7579], ["O", 0.9796, 0.4412, 0.6218], ["O", 0.6116, 0.5417, 0.4695], ["Ga", 0.9455, 0.7356, 0.7746], ["O", 0.4175, 0.3761, 0.1869], ["O", 0.7266, 0.68, 0.2296], ["Ga", 0.101, 0.6264, 0.2085], ["O", 0.7388, 0.3278, 0.4402], ["Ga", 0.1368, 0.2703, 0.065], ["N", 0.8301, 0.2859, 0.1841], ["O", 0.9193, 0.1321, 0.4103], ["Ga", 0.5095, 0.3814, 0.967], ["O", 0.2239, 0.8587, 0.9499], ["O", 0.982, 0.6198, 0.8822], ["O", 0.8545, 0.8573, 0.817], ["O", 0.0446, 0.4798, 0.2435], ["Ga", 0.6889, 0.4846, 0.8084], ["N", 0.7466, 0.0774, 0.2811], ["Ga", 0.9697, 0.8259, 0.1463], ["O", 0.827, 0.8454, 0.4129], ["Ga", 0.1028, 0.0505, 0.2154], ["Ga", 0.5803, 0.7394, 0.1932], ["N", 0.7402, 0.9611, 0.6082], ["O", 0.8686, 0.0654, 0.0016], ["Ga", 0.8013, 0.2238, 0.3377], ["Ga", 0.9437, 0.406, 0.1515], ["O", 0.1124, 0.5515, 0.5005], ["N", 0.8365, 0.5797, 0.4412], ["O", 0.721, 0.7301, 0.6207], ["O", 0.2057, 0.9408, 0.1652], ["O", 0.3551, 0.1545, 0.5221], ["O", 0.526, 0.0524, 0.4191], ["O", 0.1743, 0.1106, 0.3423], ["O", 0.0683, 0.0586, 0.8715], ["Ga", 0.7926, 0.1209, 0.1271], ["Ga", 0.167, 0.9257, 0.814], ["O", 0.2231, 0.7784, 0.5358], ["Ga", 0.1224, 0.6954, 0.9261], ["Ga", 0.8325, 0.8362, 0.5728], ["N", 0.9614, 0.7409, 0.6134], ["O", 0.6145, 0.3483, 0.8559], ["Be", 0.1365, 0.3844, 0.3016], ["N", 0.4853, 0.6166, 0.2569], ["Ga", 0.0667, 0.1686, 0.4419], ["O", 0.6184, 0.7318, 0.0428]]}, "run_times": ["r²SCAN and HSE06 on the channel's crystal in our DFT code (4 atoms): 11 s on 16 vCPUs (Intel Xeon).", "melt, quench and vibrations of the glass with PET-MAD, 6 runs (132 atoms): 1,112 to 2,345 s each on 4 vCPUs (AMD EPYC, Intel Xeon).", "r²SCAN relaxation of the glass in our DFT code, 6 runs (132 atoms): 238 to 666 s each on 16 vCPUs (AMD EPYC).", "levels of the glass in our DFT code, once with HSE06 and twice with dielectric-dependent PBE0, 6 runs (132 atoms): 430 to 1,389 s each on 16 vCPUs (AMD EPYC, Intel Xeon).", "melt and quench of the insulator on the channel with PET-MAD, 10 runs (313 atoms): 888 to 1,749 s each on 16 vCPUs (AMD EPYC, Intel Xeon).", "r²SCAN relaxation of the stack in our DFT code, 10 runs (403 atoms): 403 to 1,010 s each on 16 vCPUs (AMD EPYC, Intel Xeon)."]}